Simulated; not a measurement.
{"formula": "VIr", "space_group": "Cmmm", "property": "Bader charges", "method": {"name": "r²SCAN, with Bader's analysis of the density", "program": "our DFT code", "known_error": "In our tests on over 100 crystals, our DFT code's and VASP's mean charges of an element differed by 0.01 e in the median, and by about 0.3 e at most, in perchlorates, where our DFT code's match a calculation with all the electrons."}, "notes": ["Sites are numbered by element in the order of the structure's list, and are given only where an element's atoms differ by 0.05 e or more.", "A Bader charge is not an oxidation state: in a salt it's usually smaller, and in an alloy it also counts how the atoms share the space.", "Our own script averages the atoms' charges, and gives any maximum of the density on a bond between two like atoms of a non-metal or metalloid to those atoms.", "Electrons between the atoms, as in an electride, count as an atom's unless the density has a maximum there.", "The values leave out spin–orbit coupling.", "The remaining notes are on the crystal's structure and ground state.", "A crystal with this formula and space group has been made, but this one began from another, predicted structure, and needn't have the same arrangement of atoms."], "caution": "The crystal's structure or ground state is in some doubt; see the notes after the results.", "values": {"mean_charges_e": {"V": 1.2, "Ir": -1.2}, "charges_of_unlike_sites_e": {"V1": 1.08, "V2": 1.27, "V3": 1.22}, "mean_basin_volumes_Å3": {"V": 9.0, "Ir": 18.4}}, "structure": {"cell": {"a": 7.037, "b": 11.211, "c": 2.776}, "sites": [["V", "2a", 0, 0, 0], ["V", "2b", 0.5, 0, 0], ["V", "4i", 0, 0.2241, 0], ["Ir", "8q", 0.2278, 0.372, 0.5]], "relaxed_in": "r²SCAN", "starting_structure": "a calculated one from the Materials Project"}, "ground_state": {"method": "r²SCAN", "program": "our DFT code", "energy_above_hull_meV_per_atom": 20, "magnetic_order": "antiferromagnetic"}, "notes_on_the_results": {"notes": ["The remaining notes are on the crystal's structure and ground state.", "The crystal lies 20 meV per atom above another structure of this formula, a measured one (COD 2310206) in space group Cmmm too but with its atoms arranged differently.", "DFT often gives a metal weak moments that the real one lacks, so this one's may not be real.", "In its magnetic order, a distortion shifts atoms by up to 0.02 Å, which is averaged out in the structure that is given."]}, "run_times": {"this_property": ["Our DFT code, r²SCAN single point with Bader charges (32 atoms, 256 k-points, spin-polarised): 2.6 min on 16 vCPUs (AMD EPYC)."]}}